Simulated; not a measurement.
{"formula": "BaGeO3", "space_group": "P-1", "property": "effective masses", "method": {"name": "r²SCAN without spin–orbit coupling or phonons, as the bare bands' conductivity masses, averaged over each edge's carriers at 300 K", "program": "The DFT code and BoltzTraP2 26.3.1", "known_error": "We have no test on bands as narrow as its holes', whose masses depend strongly on the functional, and whose real carriers often hop as small polarons, while in our tests the electrons' masses of 12 semiconductors were 8% off HSE06's."}, "notes": ["A carrier's mass is the harmonic mean over directions.", "The distance to the next band is the least at one k-point, among the states within 0.1 eV of the edge.", "Coordinates of k are in the reciprocal axes of the conventional cell.", "The remaining notes are on the crystal's structure and ground state.", "The gap in r²SCAN is typically 20 to 30% too narrow, by our tests."], "caution": "The crystal's structure or ground state is in some doubt; see the notes after the results.", "structure": {"cell": {"a": 7.509, "b": 8.056, "c": 9.485, "alpha": 106.51, "beta": 93.73, "gamma": 95.13}, "sites": [["Ba", "2i", 0.0507, 0.2577, 0.4928], ["Ba", "2i", 0.2054, 0.9403, 0.1242], ["Ba", "2i", 0.3171, 0.4816, 0.2195], ["Ge", "2i", 0.2101, 0.5582, 0.8301], ["Ge", "2i", 0.2422, 0.1508, 0.8021], ["Ge", "2i", 0.4329, 0.8036, 0.6527], ["O", "2i", 0.0195, 0.55, 0.7151], ["O", "2i", 0.0485, 0.06, 0.6847], ["O", "2i", 0.1987, 0.1694, 0.9821], ["O", "2i", 0.2101, 0.6141, 0.0182], ["O", "2i", 0.2941, 0.7124, 0.4941], ["O", "2i", 0.311, 0.3559, 0.7675], ["O", "2i", 0.3388, 0.2157, 0.3487], ["O", "2i", 0.3807, 0.7112, 0.8004], ["O", "2i", 0.4297, 0.0336, 0.7457]], "relaxed_in": "r²SCAN", "starting_structure": "a calculated one from the Alexandria database"}, "values": {"electron_mass_mₑ": 0.46, "electron_masses_by_direction_mₑ": {"at 10° from b": 0.4, "at 10° from the normal to the bc plane": 0.48, "at 3° from the normal to the ab plane": 0.51}, "electron_density_of_states_mass_mₑ": 0.45, "effective_density_of_conduction_states_at_300_K_per_cm3": 7.7e+18, "conduction_bottom_at": "Γ", "distance_to_the_next_conduction_band_eV": 1.24, "hole_mass_mₑ": 8.2, "hole_masses_by_direction_mₑ": {"at 6° from a": 3.6, "at 15° from [011]": 16, "at 5° from [01−1]": 37}, "hole_density_of_states_mass_mₑ": 11, "effective_density_of_valence_states_at_300_K_per_cm3": 8.6e+20, "valence_top_at": "zone-boundary point k = (0.5, −0.5, 0.5)", "distance_to_the_next_valence_band_eV": 0.0}, "ground_state": {"method": "r²SCAN", "program": "dft", "energy_above_hull_meV_per_atom": 51, "magnetic_order": "none"}, "notes_on_the_results": {"notes": ["The remaining notes are on the crystal's structure and ground state.", "The crystal lies 51 meV per atom above another structure of this formula, one from OQMD in space group C2/c.", "Another structure of this formula, one from the Materials Project in space group P2_12_12_1, lies 37 meV per atom below the crystal."]}, "run_times": {"this_property": ["r²SCAN single point with band energies, 7 runs (30 atoms, 18 k-points): from 8 s (bands at 1 k-point) to 59 s (bands at 320 k-points) on 16 vCPUs (AMD EPYC), summing to 4.3 min.", "BoltzTraP2, band interpolation and Boltzmann transport (30 atoms, 13 bands, 575 irreducible k-points): 29 s on 4 vCPUs (AMD EPYC).", "Together these used 71 vCPU-minutes."]}}